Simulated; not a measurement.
{"kind": "a ferroelectric domain wall in a random alloy", "material": "Al₀.₉₁₇Sc₀.₀₄₂Y₀.₀₄₂N", "phase": "wurtzite (P6₃mc), whose non-polar parent has flat hexagonal layers. That phase is assumed, and needn't be the stable one, nor switch in practice", "condition": "on its own relaxed lattice", "wall": "180° wall on (11-20), the armchair inversion boundary", "method": "Plane-wave PAW DFT at 0 K, with no applied field and no zero-point energy, in the DFT code, whose builds are named with the runs below. The main method is r²SCAN+rVV10, on whose forces the structures were relaxed. The periodic cell has 240 sites and two walls, and is 24 Å long. It holds one random arrangement (number 1), with the guests spread evenly over the planes, and its lattice is the single domain's, relaxed in the host's shape. The wall's energy is the mean of four walls, from two cells in which the domains have changed places, so that the alloy's local preference for either domain cancels. One wall was then put at four places, 1.6 Å apart, which climbing elastic bands join, with the wall held flat, so that all the rows of atoms in one plane reverse together. A wall that moves row by row meets lower barriers. The learned potential PET-MAD proposed starts and steps. It relaxed 6 shaken copies of each single domain, 11 of each place of the wall and several starting paths for each band, and DFT tried the lowest. A copy of a single domain in which a row had reversed wasn't counted, though in a rich alloy one can be lower. The values in r²SCAN, PBEsol, LDA and HSE06 are single points on the main method's structures, stretched as each one's lattice of the pure host is, which tend to agree better than separate relaxations would. In a rich alloy the pure host's stretch leaves the other methods under stress. The DFT code's energies are on a shifted 2×2×1 k-mesh, at a cutoff of 540 eV (510 in HSE06). Its search for lower electronic states was on for each of those points, which were closed shells, without spin.", "numerical_checks": "One arrangement in a small cell is only a sample. Along one series of AlScN the wall's energy strayed from a smooth trend by up to about 20%. Barriers hold only for the cell that is named, since in AlN eight lone defects' effects on one changed by 100% of their mean size, on average, in a cell of twice the area.", "series": ["The 180° wall on (11-20), the armchair inversion boundary, in AlN alloyed with Sc and Y in the ratio 1:1, in arrangement 1, changing the share of its Al that is replaced", "The 180° wall on (11-20), the armchair inversion boundary, in AlN with about 8% of its Al replaced, in arrangement 1, changing the guests"], "lab_check": "No measured barrier or binding energy was found, nor any directly measured wall energy, so those are unchecked. The main method met five of six marks on walls' structure and gap, which were set beforehand. At GaN's (10-10) wall one domain's Ga layers lie 7.5 pm along c from the other's N layers, against a measured 8 ± 1 (7% less), and the wall expands by 4.7 pm, against 0 ± 4, which is the miss (1.7% of the planes' spacing; Labat et al., doi:10.1021/acsnano.5b03857). That plane is lower than (11-20), as is seen. The gap there is unchanged within 0.4%, where luminescence suggests a fall of 0.55% (arXiv:1607.04036). That met its mark only barely, so small changes of a gap shouldn't be trusted. In GaN with 31% Sc, the steps between facing columns are 2% larger for the metals, and 15% smaller for N, than those imaged in a film that its authors modelled at that share (arXiv:2312.08645).", "wall_energy_mJ_per_m2": {"r²SCAN+rVV10": 254, "r²SCAN": 240, "PBEsol": 248, "LDA": 261, "HSE06": 242}, "mean_barrier_of_the_three_steps_in_both_directions_mJ_per_m2": {"r²SCAN+rVV10": 280, "r²SCAN": 280, "PBEsol": 254, "LDA": 268, "HSE06": 276}, "agreement": "The methods agree on the sign of the wall's energy, and span 8% of the largest value. The methods agree on the sign of the mean barrier to one step of the wall, and span 9% of the largest value.", "frame": "The wall lies in the xy plane, with the domain A above it and B below, and a step moves it upwards, so that B grows. From the non-polar parent, A's cations are shifted against its anions towards +x, and B's towards −x, and at a 90° wall both towards +z as well. A row is a line of atoms along x.", "steps": [{"band": 1, "cations_in_the_rows_that_reverse": {"Al": 8}, "barrier_upwards_and_downwards_eV": {"r²SCAN+rVV10": [2.064, 2.044], "r²SCAN": [2.063, 2.05], "PBEsol": [1.892, 1.869], "LDA": [1.961, 1.939], "HSE06": [2.04, 2.014]}}, {"band": 2, "cations_in_the_rows_that_reverse": {"Al": 7, "Sc": 1}, "barrier_upwards_and_downwards_eV": {"r²SCAN+rVV10": [1.82, 1.869], "r²SCAN": [1.839, 1.875], "PBEsol": [1.664, 1.708], "LDA": [1.727, 1.771], "HSE06": [1.798, 1.845]}}, {"band": 3, "cations_in_the_rows_that_reverse": {"Al": 7, "Y": 1}, "barrier_upwards_and_downwards_eV": {"r²SCAN+rVV10": [1.865, 1.801], "r²SCAN": [1.876, 1.807], "PBEsol": [1.69, 1.649], "LDA": [1.753, 1.724], "HSE06": [1.842, 1.771]}}], "in_r²SCAN+rVV10": {"lattice_Å": {"a": 3.151, "c": 5.015}, "shift_between_the_domains_as_a_share_of_the_pure_host's": 0.994, "wall's_area_in_the_cell_Å2": 109.5, "pure_host's_wall_energy_mJ_per_m2": 299, "bonds_and_charges": {"about": "An ion's neighbours are the counter-ions within 1.27 times the mean of its three shortest bonds.", "in_a_single_domain": {"Al": {"ions_by_number_of_neighbours": {"4": 110}, "shortest_mean_longest_bond_Å": [1.827, 1.898, 1.986], "least_and_most_Bader_charge": [2.49, 2.5]}, "N": {"least_and_most_Bader_charge": [-2.5, -2.17]}, "Sc": {"ions_by_number_of_neighbours": {"4": 5}, "shortest_mean_longest_bond_Å": [2.005, 2.054, 2.108], "least_and_most_Bader_charge": [1.87, 1.88]}, "Y": {"ions_by_number_of_neighbours": {"4": 5}, "shortest_mean_longest_bond_Å": [2.148, 2.186, 2.226], "least_and_most_Bader_charge": [1.97, 1.98]}}, "within_2.9_Å_of_the_walls": {"Al": {"ions_by_number_of_neighbours": {"4": 59}, "shortest_mean_longest_bond_Å": [1.814, 1.891, 2.038], "least_and_most_Bader_charge": [2.49, 2.5]}, "N": {"least_and_most_Bader_charge": [-2.51, -2.18]}, "Sc": {"ions_by_number_of_neighbours": {"4": 2}, "shortest_mean_longest_bond_Å": [2.01, 2.047, 2.107], "least_and_most_Bader_charge": [1.86, 1.88]}, "Y": {"ions_by_number_of_neighbours": {"4": 2, "5": 1}, "shortest_mean_longest_bond_Å": [2.142, 2.224, 2.65], "least_and_most_Bader_charge": [1.97, 1.98]}}}}, "gap_on_the_k-mesh,_which_misses_Γ,_in_a_single_domain_and_with_the_walls_eV": {"r²SCAN+rVV10": [4.62, 4.68], "HSE06": [5.51, 5.56]}, "structure_in_r²SCAN+rVV10": {"about": "The atoms within 2.9 Å of the plane where the domains were joined, in Å.", "cell": [[10.029, 0.0, 0.0], [0.0, 10.914, 0.0], [-0.012, 2.793, 23.701]], "atoms": ["Al -0.308 4.452 -2.367", "Al 2.132 6.280 -2.364", "N 0.239 6.277 -2.321", "N 2.601 4.459 -2.386", "Al -0.277 9.921 -2.360", "Al 2.241 0.819 -2.409", "N 0.350 0.797 -2.405", "N 2.836 9.928 -2.385", "Y 4.815 4.365 -2.324", "Al 7.311 6.301 -2.353", "N 5.461 6.406 -2.265", "N 7.764 4.444 -2.389", "Al 4.745 9.971 -2.389", "Al 7.253 0.825 -2.427", "N 5.339 0.865 -2.422", "N 7.853 9.927 -2.374", "Al -0.196 1.747 -0.876", "Al 2.136 3.535 -0.823", "N 0.232 3.558 -0.793", "N 2.776 1.770 -0.860", "Al -0.258 7.231 -0.794", "Al 2.245 8.980 -0.850", "N 0.322 9.004 -0.832", "N 2.797 7.189 -0.839", "Al 4.714 1.668 -0.844", "Al 7.336 3.501 -0.760", "N 5.449 3.327 -0.510", "N 7.936 1.769 -0.974", "Al 4.727 7.248 -0.818", "Al 7.239 8.940 -0.874", "N 5.321 8.988 -0.897", "N 7.880 7.199 -0.827", "Al 0.442 9.909 0.827", "Al 2.838 0.753 0.768", "N 0.019 0.828 0.793", "N 2.333 9.874 0.819", "Al 0.379 4.508 0.851", "Al 2.911 6.253 0.820", "N -0.153 6.299 0.856", "N 2.290 4.487 0.809", "Al 5.398 9.823 0.766", "Sc 7.941 0.768 0.800", "N 4.748 0.596 0.630", "N 7.311 9.774 0.798", "Al 5.488 4.536 0.908", "Al 7.956 6.289 0.820", "N 4.835 6.288 0.792", "N 7.433 4.494 0.883", "Al 0.459 7.202 2.386", "Al 2.930 9.002 2.370", "N -0.183 9.005 2.373", "N 2.363 7.189 2.380", "Al 0.478 1.741 2.394", "Al 2.875 3.637 2.383", "N -0.107 3.560 2.416", "N 2.452 1.738 2.397", "Al 5.406 7.202 2.337", "Al 7.938 8.989 2.354", "N 4.821 9.000 2.342", "N 7.288 7.240 2.272", "Y 5.288 1.744 2.386", "Al 8.017 3.552 2.432", "N 4.725 3.828 2.419", "N 7.497 1.775 2.496"]}, "run_times": ["r²SCAN+rVV10 relaxation of the unit cell, with starts or steps proposed by the learned potential PET-MAD, and its Berry phases (4 atoms): 26 s on 8 vCPUs (AMD EPYC).", "r²SCAN+rVV10 relaxations and elastic bands of a clean wall in the DFT code, with starts or steps proposed by the learned potential PET-MAD (60 atoms): 322 s on 8 vCPUs (AMD EPYC).", "r²SCAN+rVV10 single points, with a search for lower electronic states (60 atoms): 61 s on 8 vCPUs (AMD EPYC).", "r²SCAN+rVV10 relaxations of the alloy's two single domains, in the DFT code, with starts or steps proposed by the learned potential PET-MAD (240 atoms): 406 s on 16 vCPUs (Intel Xeon 6975P-C).", "r²SCAN+rVV10 relaxations of the alloy with the wall at one place, in the DFT code, with starts or steps proposed by the learned potential PET-MAD, 5 runs (240 atoms): 170 to 248 s each on 16 vCPUs (AMD EPYC, Intel Xeon).", "r²SCAN+rVV10 elastic bands of one step of the wall, in the DFT code, with starts or steps proposed by the learned potential PET-MAD, 3 runs (240 atoms): 1,441 to 2,649 s each on 16 vCPUs (AMD EPYC, Intel Xeon).", "r²SCAN+rVV10 single points, with a search for lower electronic states (240 atoms): 1,844 s on 16 vCPUs (Intel Xeon).", "r²SCAN relaxation of the unit cell, with starts or steps proposed by the learned potential PET-MAD, and its Berry phases (4 atoms): 22 s on 8 vCPUs (AMD EPYC).", "r²SCAN single points, with a search for lower electronic states (240 atoms): 1,161 s on 16 vCPUs (AMD EPYC).", "PBEsol relaxation of the unit cell, with starts or steps proposed by the learned potential PET-MAD, and its Berry phases (4 atoms): 20 s on 8 vCPUs (AMD EPYC).", "PBEsol single points, with a search for lower electronic states (240 atoms): 393 s on 16 vCPUs (Intel Xeon).", "LDA relaxation of the unit cell, with starts or steps proposed by the learned potential PET-MAD, and its Berry phases (4 atoms): 17 s on 8 vCPUs (AMD EPYC).", "LDA single points, with a search for lower electronic states (240 atoms): 537 s on 16 vCPUs (Intel Xeon).", "HSE06 relaxation of the unit cell, with starts or steps proposed by the learned potential PET-MAD (4 atoms): 19 s on 8 vCPUs (AMD EPYC).", "HSE06 single points, with a search for lower electronic states (240 atoms): 13,762 s on 16 vCPUs (Intel Xeon)."]}